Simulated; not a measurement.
{"formula": "NaTlPbCl6", "space_group": "P-31c", "property": "Bader charges", "method": {"name": "r²SCAN+rVV10, with Bader's analysis of the density", "program": "our DFT code", "known_error": "In our tests on over 100 crystals, our DFT code's and VASP's mean charges of an element differed by 0.01 e in the median, and by about 0.3 e at most, in perchlorates, where our DFT code's match a calculation with all the electrons."}, "notes": ["A Bader charge is not an oxidation state: in a salt it's usually smaller, and in an alloy it also counts how the atoms share the space.", "Our own script averages the atoms' charges, and gives any maximum of the density on a bond between two like atoms of a non-metal or metalloid to those atoms.", "The values leave out spin–orbit coupling.", "The remaining notes are on the crystal's structure and ground state.", "The gap of a halide in r²SCAN+rVV10 is typically 25 to 35% too narrow, by our tests."], "structure": {"cell": {"a": 7.007, "c": 11.793}, "sites": [["Na", "2b", 0, 0, 0], ["Tl", "2c", "1/3", "2/3", 0.25], ["Pb", "2d", "2/3", "1/3", 0.25], ["Cl", "12i", 0.0313, 0.3596, 0.1229]], "relaxed_in": "r²SCAN+rVV10", "starting_structure": "a calculated one from the Alexandria database"}, "values": {"mean_charges_e": {"Na": 0.89, "Tl": 1.41, "Pb": 1.34, "Cl": -0.61}, "mean_basin_volumes_Å3": {"Na": 9.7, "Tl": 17.6, "Pb": 24.4, "Cl": 32.9}}, "ground_state": {"method": "r²SCAN+rVV10", "program": "our DFT code", "energy_above_hull_meV_per_atom": 32, "magnetic_order": "none"}, "run_times": {"this_property": ["Our DFT code, r²SCAN+rVV10 single point with Bader charges (18 atoms, 81 k-points): 47 s on 4 vCPUs (Intel Xeon)."]}}